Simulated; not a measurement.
{"formula": "FePd3", "space_group": "Pmmn", "property": "magnetocrystalline anisotropy and orbital moments", "method": {"name": "r²SCAN with spin–orbit coupling, in the projected form, by second variation, summed by tetrahedra", "program": "dft", "known_error": "On 20 ferromagnetic metals in our tests, given their measured structures and orders, it had the measured easy direction for 16 and the anisotropy constant within a factor of two for 10, but another order can reverse its sign. r²SCAN has no unique form for spins that can tilt. On 60 random magnets with small cells, in the DFT code but with smearing, older PAW data and coarser k-meshes, the spin–orbit part in its multicollinear form, which we trust less, differed from the projected form's by a median of 21%, and had the other sign for 6. In the projected form, second variation came within 10% of self-consistent runs for 56 of the 58 of those that had both."}, "notes": ["The anisotropy field is 2K/M, the magnetic hardness is √(K/μ₀M²), and the bound on the energy product is for a coercivity as large as that field.", "The anisotropy is for 0 K, and includes the dipolar energy. We haven't tested the orbital moments against measurements.", "An element's sites are numbered as they come in the structure.", "The remaining notes are on the crystal's structure and ground state.", "r²SCAN puts the magnetic metals Cr, Fe and Co too low in energy beside many of their compounds, so one that has been made can seem unstable, most of all where that element is among its competing phases.", "r²SCAN can give a metal moments that are too large, or that the real one lacks, and can choose the wrong order."], "caution": "The crystal's structure or ground state is in some doubt; see the notes after the results.", "structure": {"origin_choice": 2, "cell": {"a": 4.412, "b": 5.508, "c": 4.734}, "sites": [["Fe", "2a", 0.25, 0.25, 0.1709], ["Pd", "2b", 0.25, 0.75, 0.1633], ["Pd", "4e", 0.25, 0.001, 0.6715]], "relaxed_in": "r²SCAN", "starting_structure": "a calculated one from the Alexandria database"}, "values": {"anisotropy_constant_MJ_per_m3": 0.63, "anisotropy_energy_meV_per_magnetic_atom": 0.23, "easy_axis": "a", "hard_axis": "c", "direction_is_clear_of_the_k_point_error": true, "anisotropy_field_T": 1.8, "magnetic_hardness_parameter": 1.04, "bound_on_the_energy_product_kJ_per_m3": 146, "spin_magnetisation_T": 0.86, "orbital_moments_μB": {"spins along a": {"Fe": 0.073, "Pd1": 0.023, "Pd2": 0.031}, "spins along b": {"Fe": 0.066, "Pd1": 0.023, "Pd2": 0.03}}}, "measured": ["Measured on FePd3 (Pm-3m): saturation moment per atom 1.147 μB (experimental moment per unit cell).", "Measured on FePd3 (Cu3Au type, Pm-3m): saturation moment per atom 1 μB (approximate value).", "Measured on Pd3Fe (Cu3Au type, Pm-3m): saturation moment per atom 1.1 μB (polycrystal, atomically ordered, extrapolated to 0 K, magnetisation)."], "ground_state": {"method": "r²SCAN", "program": "dft", "energy_above_hull_meV_per_atom": 12, "magnetic_order": "ferromagnetic"}, "notes_on_the_results": {"notes": ["Spin–orbit coupling is added to the collinear state by second variation. In r²SCAN the spin moments within atomic spheres are Fe 3.54, Pd1 0.26, Pd2 0.30 μB. The magnetic atoms are taken to be those of Fe.", "The easiest direction is a. Spins along b cost 0.226 meV per magnetic atom more, and along c, the hardest, 0.469. The barrier between the first two is K = 0.63 MJ/m³, to within about 0.03 from the k-points and how they are summed.", "In meV per magnetic atom, the energy along b less that along a is made of +0.213 from spin–orbit coupling in second variation with smearing, +0.013 from removing the smearing and −0.001 from the dipolar fields between the atoms (without a sample's shape). Half the change in each element's spin–orbit energy is Fe +0.029, Pd +0.184. That splits what two elements cause together equally between them, and would add up to the first part if second order were exact.", "Orbital moments are means over a site's atoms, projected on orthogonalised (Löwdin) atomic orbitals, in second variation, and positive where parallel to the atom's spin.", "The dipolar part is summed over the spin density of the run without spin–orbit coupling. It leaves out each atom's field on itself, taking an atom to be all the points that lie nearest to it.", "In its projected form, r²SCAN sees the spin density only along the direction that is being tested, so a tilt of the spins away from that direction has no exchange field.", "The finest k-mesh has 12,150 points. The directions' energies are summed on it by tetrahedra, which have no smearing but converge more slowly with the k-mesh. The density, the spin and orbital moments and the elements' shares have a Gaussian smearing of 0.1 eV. The PAW data and the cutoff, of 561 eV, are the defaults of the DFT code.", "The remaining notes are on the crystal's structure and ground state.", "Another structure of this formula, one from the Materials Project in space group Pm-3m, lies 10 meV per atom below the crystal."]}, "run_times": {"this_property": ["r²SCAN single point (8 atoms, 450 k-points, spin-polarised): 20 s on 8 vCPUs (Intel Xeon).", "NumPy and SciPy, dipolar sum over the spin density: 3 s on 8 vCPUs (Intel Xeon).", "r²SCAN single point with force-theorem magnetic anisotropy, continued from the converged state, 2 runs (8 atoms, 450 k-points, spin-polarised): 2.9 min (3,600-point k-mesh for the non-self-consistent bands) and 7.1 min (12,150-point k-mesh for the non-self-consistent bands) on 8 vCPUs (Intel Xeon).", "Together these used 83 vCPU-minutes."]}}